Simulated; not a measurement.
{"material": "amorphous Si₇₀N₂₂H₈ at 2.144 g/cm³", "nominal_atomic_percent": {"H": 8.0, "N": 22.0, "Si": 70.0}, "how_its_cells_were_made": "Learned potentials (NEPs) cooled 6 melts of about 107 atoms (starting temperature 3000 to 3600 K) at 6.7 to 110 K/ps, at the stated density. Of several coolings of each, the amorphous one of lowest energy was annealed by the learned potential PET-MAD. The amorphous ones were 6 from NEP89. VASP, in r²SCAN+rVV10 without spin, then relaxed each glass's atoms at 0 K. Springs hindered gas molecules from forming while it was hot. The density is an input. So fast a quench leaves far more dangling bonds than a real film has, and the composition may really crystallise or unmix.", "cells": 6, "density": {"method": "It's an input.", "g_per_cm3": 2.14}, "pressure": {"method": "The static pressure at that density, in r²SCAN+rVV10 by our DFT code.", "known_error": "It was within 1.5 GPa of VASP's in 19 films. It depends on the quench, and isn't a prediction of a deposited film's stress.", "gpa": -3.5}, "thermal_conductivity": {"method": "Calculated by the harmonic theory of Allen and Feldman, in r²SCAN+rVV10 without spin, by our plane-wave PAW DFT code. That relaxed each cell's atoms again at its volume, to 0.003 eV/Å, and found its force constants by perturbation theory, at 500 eV and the k-point (¼, ¼, ¼). They were interpolated to 4×4×4 wavevectors, with the long-ranged forces of the Born charges. Those forces are left out in cells 2, 3, 4, 5 and 6, and the levels there are smeared by 0.05 eV. A mode's diffusivity sums its couplings to the others by the heat flux, and we gave that sum's delta function a Gaussian's standard deviation of 1.2 meV, which is four spacings of the lower half of the modes. The modes have Bose–Einstein statistics, and the structure is frozen at every temperature. Anharmonicity, the long free paths of sound waves, any electrons' heat and a film's interfaces are left out.", "known_error": "It failed its check, and can read far too low. For 17 films of silicon nitride, silicon and carbon at room temperature, it gave a median 0.7 of the measured value, and 0.4 to 1.0 for eight in ten. It told them apart no better than one constant does. Hydrogenated silicon came out at a third of the measured value, and a bulk diamond-like carbon at under a tenth. Three carbon films read 0.8 to 1.5 at room temperature, and 0.4 to 0.9 at 100 K.", "numerical_tests": "In tests on ten networks' cells, more k-points moved the value at 300 K by 1% or less, and the Born charges' forces by up to 3%. Twice the atoms raised silicon's by 11%. VASP's force constants, with our own sum, agreed within about 1% in one cell.", "cautions": ["Some of these results are doubtful; see the notes after them."], "at_300_k_w_per_m_k": 0.641, "its_standard_error_over_the_cells": 0.02, "by_cell_at_300_k_w_per_m_k": {"1": 0.67, "2": 0.661, "3": 0.614, "4": 0.591, "5": 0.624, "6": 0.686}, "thermal_diffusivity_at_300_k_mm2_per_s": 0.394, "by_temperature_w_per_m_k": {"100 K": 0.358, "150 K": 0.487, "200 K": 0.564, "250 K": 0.611, "300 K": 0.641, "400 K": 0.676, "500 K": 0.694, "600 K": 0.705}, "notes_on_the_results": {"cautions": ["In every cell, halving or doubling the Gaussian changes the value at 100 K by 11 to 15%.", "Cell 2: Its response to a field was very uneven, or off by over 10% by the program's estimate, so it was run again without the field."]}}, "minimum_thermal_conductivity": {"method": "Cahill and Pohl's formula, for comparison, with the speeds of sound from Voigt's averages of VASP's r²SCAN+rVV10 elastic constants. For those a learned potential proposed how the ions follow a strain.", "known_error": "For 17 films, the value at 300 K was a median 0.75 of the measured one, and 0.55 to 1.5 for eight in ten. It told them apart no better than one constant does.", "longitudinal_and_transverse_speeds_km_per_s": [7.22, 4.4], "at_300_k_w_per_m_k": 1.1, "at_high_temperature_w_per_m_k": 1.3}, "thermodynamics": {"method": "Our harmonic sums over the same r²SCAN+rVV10 modes of our DFT code, at constant volume.", "known_error": "They weren't checked against measurements. They leave out anharmonicity, expansion, the glass transition and the configurational entropy.", "heat_capacity_j_per_g_k": {"100 K": 0.273, "150 K": 0.445, "200 K": 0.58, "250 K": 0.682, "300 K": 0.759, "400 K": 0.861, "500 K": 0.923, "600 K": 0.963}, "vibrational_entropy_at_300_k_j_per_k_and_mole_of_atoms": 16.3, "zero_point_energy_mev_per_atom": 88.2}, "vibrations": {"method": "Our sums over the same harmonic r²SCAN+rVV10 modes and Allen–Feldman diffusivities of our DFT code, with the cells pooled. A participation ratio is 1 where all atoms share a mode's energy equally.", "known_error": "They weren't checked against measurements. In four cells of various glasses, VASP's wavenumbers agreed within about 5 cm⁻¹ (root mean square). So small a cell describes the lowest band poorly, and overstates a localised mode's participation ratio.", "columns": ["per cent of the modes", "their mean diffusivity in mm²/s", "per cent of the conductivity at 300 K", "their mean participation ratio at Γ", "per cent of the infrared intensity at Γ, by the Born charges of cell 1"], "by_wavenumber_per_cm": {"0 to 200": [21.5, 0.693, 52.7, 0.4, 1.1], "200 to 400": [31.0, 0.4, 38.6, 0.43, 4.7], "400 to 600": [24.4, 0.129, 7.8, 0.27, 7.8], "600 to 800": [9.8, 0.035, 0.5, 0.08, 42.0], "800 to 1000": [9.1, 0.042, 0.4, 0.09, 38.4], "1000 to 1200": [1.3, 0.007, 0.0, 0.03, 2.8], "1200 to 1400": [0.2, 0.005, 0.0, 0.02, 0.0], "1400 to 1600": [0.1, 0.0, 0.0, 0.02, 0.0], "2000 to 2200": [1.5, 0.001, 0.0, 0.01, 2.9], "2200 to 2400": [0.4, 0.0, 0.0, 0.01, 0.4], "3400 to 3600": [0.7, 0.0, 0.0, 0.01, 0.1], "3600 to 3800": [0.1, 0.0, 0.0, 0.02, 0.0]}}, "run_times": ["r²SCAN+rVV10 relaxation, perturbation theory with a field and Allen–Feldman sums in our DFT code, 2 runs (106 to 107 atoms): 1,804 to 1,973 s each on 16 vCPUs (AMD EPYC).", "r²SCAN+rVV10 relaxation, perturbation theory and Allen–Feldman sums in our DFT code, 5 runs (106 to 107 atoms): 1,596 to 1,900 s each on 16 vCPUs (AMD EPYC)."]}